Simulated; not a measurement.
{"formula": "BiAuOSe", "space_group": "P2_1", "property": "spin–orbit splittings at the band edges", "method": {"name": "r²SCAN with spin–orbit coupling", "program": "dft", "known_error": "In our tests on 11 semiconductors with no atom heavier than tellurium, r²SCAN's split-off energies were typically 5% under the measured ones (in Carrier and Wei, arXiv:cond-mat/0403409), while its gaps are usually too narrow, and its spin splittings have had only one test against measurement (Sakano et al., arXiv:1205.3005)."}, "notes": ["The bands, and so the gap, were made self-consistent with spin–orbit coupling, with no atom moved.", "Coordinates of k are in the reciprocal axes of the conventional cell.", "The remaining notes are on the crystal's structure and ground state.", "Without spin–orbit coupling, the gap in r²SCAN of a compound of Pb, Bi or Po can be far wider than the real one, as it is in PbTe and Bi₂Te₃.", "With spin–orbit coupling a gap in r²SCAN is usually too narrow, so it needn't be nearer the real one than the gap without."], "values": {"r²SCAN_gap_without_the_coupling_eV": 1.41, "r²SCAN_gap_with_the_coupling_eV": 1.14, "valence_top_at": "near k = (0.16, 0, −0.35)", "conduction_bottom_at": "near k = (0.04, 0, 0.42)", "valence_spin_splitting_meV": 100, "valence_spin_splitting_coefficient_α_eV_Å": 0.56, "conduction_spin_splitting_meV": 60, "conduction_spin_splitting_coefficient_α_eV_Å": 0.6}, "structure": {"cell": {"a": 5.781, "b": 5.786, "c": 10.839, "beta": 94.32}, "sites": [["Bi", "2a", -0.0299, 0, 0.1237], ["Bi", "2a", 0.486, 0.9988, 0.8953], ["Au", "2a", 0.1318, 0.4917, 0.4926], ["Au", "2a", 0.351, 0.2193, 0.3097], ["O", "2a", 0.2589, 0.2623, 0.9938], ["O", "2a", 0.2631, 0.7389, 0.9888], ["Se", "2a", 0.0273, 0.5031, 0.2693], ["Se", "2a", 0.3542, 0.4261, 0.6892]], "relaxed_in": "r²SCAN", "starting_structure": "a calculated one from the Open Quantum Materials Database"}, "ground_state": {"method": "r²SCAN", "program": "dft", "energy_above_hull_meV_per_atom": 78, "magnetic_order": "none"}, "notes_on_the_results": {"notes": ["Without the coupling, neither edge is a threefold level that lies clear of the other bands, so no split-off energy is given.", "Spins at the valence edge: the band's two branches lie 102 meV apart. The edge lies 0.196 Å⁻¹ from the zone-boundary point k = (0, 0, 0.5), where time reversal makes them meet, and 45 meV higher than the band there. Near that point they part by 2αk, with a linear coefficient α of 0.56 eV Å roughly along [2 0 −1], 0.38 along [0 1 0], and 0.06 at right angles to both. The edge's offset is partly in a direction with less splitting, and parts the levels only as 0.082 Å⁻¹ would at the largest α. The spins turn the opposite way to k as k goes round the point, in Dresselhaus's pattern. Their component along any one axis makes up at most 68% of their squared length, with each direction of k weighted by its splitting squared. Rashba's pattern makes up 8% of the spins' squared length, with the same weights.", "Spins at the conduction edge: the band's two branches lie 60 meV apart. The edge lies 0.064 Å⁻¹ from the zone-boundary point k = (0, 0, 0.5), where time reversal makes them meet, and 16 meV lower than the band there. Near that point they part by 2αk, with a linear coefficient α of 0.60 eV Å along [1 0 0], 0.29 roughly along [1 0 3], and 0.11 at right angles to both. The spins point towards the point or away from it, in a radial pattern, one way where k lies along [2 0 3] and the other way where it lies across that. Their component along any one axis makes up at most 89% of their squared length, with each direction of k weighted by its splitting squared. But the spin–orbit field that splits the branches keeps less to one axis than the spins do, since they follow it more fully along some axes than along others. The field's share, which is the largest α² over the sum of α² along α's three principal axes, is 79%, and counts as the overall share. Rashba's pattern makes up 0% of the spins' squared length, with the same weights."]}, "run_times": {"this_property": ["r²SCAN+SOC single point with band energies (16 atoms, 36 k-points, with a search for the band edges over many further k-points): 2.5 min on 16 vCPUs (AMD EPYC)."]}}